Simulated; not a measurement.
{"formula": "ZrPt", "space_group": "Cmcm", "property": "relaxed structure and ground state", "method": {"name": "r²SCAN-L", "program": "VASP 6.6.1", "in_general": "The crystal is relaxed with density functional theory in VASP, a plane-wave PAW code, using r²SCAN-L, a meta-GGA functional that takes the density's Laplacian in place of the orbitals' kinetic energy, with spin. DFT starts from a learned potential's guess (PET-MAD or PET-OMat) where that lies near the starting structure, and from the starting structure too where the guess goes far. A few collinear magnetic orders are tried wherever a moment survives, and the relaxation keeps the starting symmetry unless such an order lowers it. All this is at 0 K, for perfectly ordered crystals, without zero-point energy, spin–orbit coupling, a Hubbard U or long-range dispersion forces. VASP gives the energies, forces and stresses, and our own optimiser moves the atoms and the cell, with the stress corrected for the finite cutoff. With moments it converges badly in VASP at these settings. In our tests on 16 small magnets a tenth of its runs failed, and only four crystals had a result after four or more hours on 16 CPUs. Four elements that it doesn't take here converged in it to energies that seem too low by over 0.1 eV per atom, and a compound could do the same.", "caveats": ["In our tests this functional took one or more elements, which it isn't run on, to energies that seem too low by over 0.1 eV per atom. A compound could do the same."]}, "values": {"volume_Å3_per_atom": 19.32, "density_g_per_cm3": 12.3, "formation_energy_eV_per_atom": -1.143, "band_gap_eV": 0.0, "magnetic_order": "none"}, "structure": {"cell": {"a": 3.453, "b": 10.412, "c": 4.3}, "sites": [["Zr", "4c", 0, 0.1413, 0.25], ["Pt", "4c", 0, 0.4069, 0.25]], "relaxed_in": "r²SCAN-L", "starting_structure": "a calculated one from the Materials Project", "before_relaxation": {"space_group": "Cmcm", "cell": {"a": 3.433, "b": 10.407, "c": 4.282}, "sites": [["Zr", "4c", 0, 0.1413, 0.25], ["Pt", "4c", 0, 0.4077, 0.25]]}}, "notes_on_the_results": {"notes": ["Relaxed ZrPt: space group Cmcm, 4 atoms in the primitive cell, 19.32 Å³ per atom, 12.30 g/cm³", "Neighbours: Zr has 7 Pt (1 at 2.77, 4 at 2.80 and 2 at 2.99 Å) and 8 Zr (2 at 3.45, 4 at 3.57 and 2 at 3.64 Å). Pt has 7 Zr (1 at 2.77, 4 at 2.80 and 2 at 2.99 Å) and 2 Pt at 2.90 Å.", "Formation energy: −1.143 eV per atom, from hcp Zr (space group P6_3/mmc) and fcc Pt (space group Fm-3m).", "Magnetism: no moments. No lower state came from starting with parallel spins.", "Band gap (r²SCAN-L): none, so it is a metal. The density of states at the Fermi level, averaged over about 0.1 eV, is 0.40 per eV per atom."]}, "run_times": {"this_calculation": ["VASP, r²SCAN-L single point, 3 runs (4 atoms, light settings): from 2.0 min (270 k-points) to 11 min (72 k-points, spin-polarised) on 4 vCPUs (AMD EPYC), summing to 21 min.", "The learned potential PET-OMat, finite-difference Hessian to precondition DFT's relaxation, 2 runs (4 atoms): 11 to 12 s each on 4 vCPUs (AMD EPYC).", "VASP, r²SCAN-L relaxation, 2 runs (4 atoms): 5.9 min (240 k-points, 4 steps) and 28 min (1,350 k-points, 3 steps) on 16 vCPUs (AMD EPYC).", "VASP, r²SCAN-L single point with band energies (4 atoms, 576 k-points, bands at 244 k-points): 3.1 min on 16 vCPUs (AMD EPYC).", "Together these used 11 vCPU-hours."]}}